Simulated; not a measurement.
{"formula": "Mn4Ni15Si", "space_group": "P4/mmm", "property": "relaxed structure and formation energy", "method": {"name": "r²SCAN", "program": "dft", "known_error": "On magnetic metals in our tests, it missed measured formation enthalpies by 0.08 eV per atom and volumes by 2% on average. Its competing phases and elements may have used any of our builds. Put on one zero, their energies agreed within 0.13 meV per atom in nine of ten, but about one magnetic run in fifty ended in another state."}, "notes": ["A learned potential took the relaxation's first steps, and DFT finished it. No distortion of lower symmetry was looked for, except any that an order of spins or orbitals brings, so the crystal may be unstable against one.", "The hull is built from a list of measured and predicted phases of these elements, in the same method. Most of those were relaxed by a learned potential and then loosely by DFT, which in a few left the potential's cell as it was.", "In our tests the cohesive energies of 22 transition metals missed by 0.4 eV per atom on average, and a compound carries its elements' errors in proportion.", "The states at the Fermi level are averaged over about 0.1 eV.", "A label such as Mn1 counts that element's sites, in the structure's order.", "The formation energy is relative to antiferromagnetic δ-Mn (lower in r²SCAN than its usual form), ferromagnetic fcc Ni and diamond Si.", "Our list of phases has no other structure of this formula, so none was compared.", "r²SCAN can give a metal moments that are too large, or that the real one lacks, and can choose the wrong order."], "structure": {"cell": {"a": 3.54, "c": 17.586}, "sites": [["Mn", "2g", 0, 0, 0.1972], ["Mn", "2g", 0, 0, 0.3989], ["Ni", "1c", 0.5, 0.5, 0], ["Ni", "2e", 0, 0.5, 0.5], ["Ni", "2h", 0.5, 0.5, 0.1957], ["Ni", "2h", 0.5, 0.5, 0.3988], ["Ni", "4i", 0, 0.5, 0.0947], ["Ni", "4i", 0, 0.5, 0.2976], ["Si", "1a", 0, 0, 0]], "relaxed_in": "r²SCAN", "before_relaxation": {"source": "a calculated one from the Alexandria database", "space_group": "P4/mmm", "cell": {"a": 3.553, "c": 17.675}, "sites": [["Mn", "2g", 0, 0, 0.1975], ["Mn", "2g", 0, 0, 0.3989], ["Ni", "1c", 0.5, 0.5, 0], ["Ni", "2e", 0, 0.5, 0.5], ["Ni", "2h", 0.5, 0.5, 0.1966], ["Ni", "2h", 0.5, 0.5, 0.399], ["Ni", "4i", 0, 0.5, 0.0959], ["Ni", "4i", 0, 0.5, 0.2979], ["Si", "1a", 0, 0, 0]]}}, "values": {"formation_energy_eV_per_atom": -0.246, "energy_above_hull_meV_per_atom": 3, "cohesive_energy_eV_per_atom": 4.62, "band_gap_eV": 0.0, "states_at_fermi_level_per_eV_per_atom": 0.46, "unenhanced_sommerfeld_coefficient_mJ_per_K2_per_mol_of_atoms": 1.08, "density_g_per_cm3": 8.5, "volume_Å3_per_atom": 11.02, "magnetic_order": "ferromagnetic", "kind_of_order_is_decided_in_this_method": true, "net_moment_μB_per_formula_unit": 22.96, "dimensions_of_bonding": 3, "is_polar": false, "nearest_neighbours_Å": {"Ni–Ni": 2.43, "Ni–Si": 2.43, "Mn–Ni": 2.5}, "neighbours": {"Mn1 and Mn2": "12 Ni at 2.50 to 2.53 Å [cuboctahedron]", "Ni1": "8 Ni at 2.43 Å and 4 Si at 2.50 Å [cuboctahedron]", "Ni2, Ni3, Ni4 and Ni6": "8 Ni at 2.50 to 2.52 Å and 4 Mn at 2.50 to 2.51 Å [cuboctahedron]", "Ni5": "8 Ni (2 at 2.43, 4 at 2.50 and 2 at 2.51 Å), 2 Si at 2.43 Å and 2 Mn at 2.53 Å [cuboctahedron]", "Si": "12 Ni (8 at 2.43 and 4 at 2.50 Å) [cuboctahedron]"}, "shortest_distances_of_other_pairs_Å": {"Mn–Si": 3.47, "Mn–Mn": 3.54, "Si–Si": 3.54}, "lowest_mixture_of_other_formulas": [{"formula": "MnNi3", "space_group": "Pm-3m", "share_of_atoms": 0.8, "formation_energy_eV_per_atom": -0.203, "structure_is_from": "the Materials Project"}, {"formula": "Ni3Si", "space_group": "Pm-3m", "share_of_atoms": 0.2, "formation_energy_eV_per_atom": -0.437, "structure_is_from": "the Materials Project"}], "energy_above_that_mixture_meV_per_atom": 3}, "notes_on_the_results": {"notes": ["The relaxed crystal is itself among the listed phases, one from Alexandria."]}, "run_times": {"relaxation_and_ground_state": ["The learned potential PET-OMat, first guess at the structure, which DFT may not use (20 atoms): 11 s on 4 vCPUs (AMD EPYC).", "r²SCAN single point, 7 runs (20 atoms, spin-polarised): from 23 s (50 k-points) to 93 s (144 k-points, light settings) on 4 vCPUs (Intel Xeon), summing to 6.7 min.", "r²SCAN single point, 27 runs (spin-polarised): from 14 s (20 atoms, 196 k-points, light settings) to 3.2 min (40 atoms, 98 k-points, light settings) on 16 vCPUs, summing to 36 min.", "r²SCAN relaxation, 4 runs (spin-polarised): from 40 s (20 atoms, 256 k-points, 6 steps) to 7.2 min (40 atoms, 484 k-points, 5 steps) on 16 vCPUs (Intel Xeon), summing to 11 min.", "r²SCAN single point with band energies (20 atoms, 968 k-points, bands at 130 k-points, spin-polarised): 2.9 min on 16 vCPUs (Intel Xeon).", "Together these used 14 vCPU-hours."]}}